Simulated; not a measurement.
{"formula": "NaSc2PaS6", "space_group": "R3", "property": "effective masses", "method": {"name": "r²SCAN without spin–orbit coupling or phonons, as the bare bands' conductivity masses, averaged over each edge's carriers at 300 K", "program": "The DFT code and BoltzTraP2 26.3.1"}, "notes": ["A carrier's mass is the harmonic mean over directions.", "The distance to the next band is the least at one k-point, among the states within 0.1 eV of the edge.", "In reality an actinide's 5f bands are much changed by spin–orbit coupling and by correlation, which are left out, so the figures for any edge that is made of them are only a rough guide.", "Coordinates of k are in the reciprocal axes of the conventional cell.", "The remaining notes are on the crystal's structure and ground state.", "Few compounds of Pa have been made, so a missing competing phase is likelier than usual.", "The gap in r²SCAN is typically 20 to 30% too narrow, by our tests.", "With spin–orbit coupling a gap in r²SCAN is usually too narrow, so it needn't be nearer the real one than the gap without."], "caution": "Some of these results are doubtful; see the notes after them.", "values": {"electron_mass_mₑ": 10, "electron_masses_by_direction_mₑ": {"in the ab plane": 10, "along c": 11}, "electron_density_of_states_mass_mₑ": 16, "effective_density_of_conduction_states_at_300_K_per_cm3": 1.6e+21, "conduction_bottom_at": "near k = (0.33, 0.17, 0.83)", "distance_to_the_next_conduction_band_eV": 0.07, "hole_mass_mₑ": 2.6, "hole_masses_by_direction_mₑ": {"in the ab plane": 2.8, "along c": 2.3}, "hole_density_of_states_mass_mₑ": 5.9, "effective_density_of_valence_states_at_300_K_per_cm3": 3.6e+20, "valence_top_at": "zone-boundary point k = (0.5, 0, 0.5)", "distance_to_the_next_valence_band_eV": 0.0}, "structure": {"cell": {"a": 6.689, "c": 17.936}, "sites": [["Na", "3a", 0, 0, 0], ["Sc", "3a", 0, 0, 0.2052], ["Sc", "3a", 0, 0, 0.7133], ["Pa", "3a", 0, 0, 0.5173], ["S", "9b", 0.0272, 0.3455, 0.7841], ["S", "9b", 0.0659, 0.7163, 0.2819]], "relaxed_in": "r²SCAN", "starting_structure": "a calculated one from the Alexandria database"}, "ground_state": {"method": "r²SCAN", "program": "dft", "energy_above_hull_meV_per_atom": 52, "magnetic_order": "none"}, "notes_on_the_results": {"on_the_method": {"known_error": "We have no test on bands as narrow as its electrons', whose masses depend strongly on the functional, and whose real carriers often hop as small polarons."}}, "run_times": {"this_property": ["r²SCAN single point with band energies, 3 runs (10 atoms, 50 k-points): from 10 s (bands at 3 k-points) to 22 s (bands at 40 k-points) on 4 vCPUs (Intel Xeon), summing to 44 s.", "r²SCAN single point with band energies, 4 runs (10 atoms, 50 k-points): from 20 s (bands at 266 k-points) to 29 s (bands at 320 k-points) on 16 vCPUs (Intel Xeon), summing to 1.7 min.", "BoltzTraP2, band interpolation and Boltzmann transport (10 atoms, 11 bands, 561 irreducible k-points): 33 s on 4 vCPUs (AMD EPYC).", "Together these used 32 vCPU-minutes."]}}